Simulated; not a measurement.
{"formula": "Mg2Cu4Au3", "space_group": "C2/m", "property": "Mössbauer parameters", "of": {"nucleus": "197Au"}, "method": {"name": "r²SCAN", "program": "dft", "known_error": "Those of linear gold(I) were 11 to 38% too small, and those of square-planar gold(III) up to 1.9 mm/s off, most of all where the measured one is near zero."}, "notes": ["Spin–orbit coupling is left out, which can move the gradients at and beside Au. In our tests it moved some heavy elements' by next to nothing, and Bi's in Bi₂Se₃ by over half.", "The line was fitted to shifts from −1.47 to +2.45 mm/s, so one outside that range may be further off."], "values": {"sites": {"Au1": {"isomer_shift_mm_per_s": null, "quadrupole_splitting_mm_per_s": -1.74, "Vzz_1e21_V_per_m2": -16.2, "asymmetry": 0.27, "Vzz_axis": "at 45° to its shortest bond (to Cu)"}, "Au2": {"isomer_shift_mm_per_s": null, "quadrupole_splitting_mm_per_s": -0.89, "Vzz_1e21_V_per_m2": -8.28, "asymmetry": 0.25, "Vzz_axis": "at 60° to its shortest bond (to Cu)"}}}, "structure": {"cell": {"a": 8.739, "b": 3.908, "c": 8.205, "beta": 108.74}, "sites": [["Mg", "4i", 0.3368, 0, 0.7784], ["Cu", "4i", 0.0055, 0, 0.6691], ["Cu", "4i", 0.3306, 0, 0.1044], ["Au", "2a", 0, 0, 0], ["Au", "4i", 0.333, 0, 0.432]], "relaxed_in": "r²SCAN", "starting_structure": "a calculated one from the Alexandria database"}, "ground_state": {"method": "r²SCAN", "program": "dft", "energy_above_hull_meV_per_atom": 78, "magnetic_order": "none"}, "notes_on_the_results": {"notes": ["The parameters are for atoms at rest. Velocities are for the γ ray of 77.3 keV. The splitting has the sign of eQVzz, for the ground level's tabulated quadrupole moment Q of +547 mb (Stone, IAEA, INDC(NDS)-0833, 2021). A site's number counts its element's sites in the structure's order.", "At Au1 the isomer shift comes out as +3.64 mm/s.", "At Au2 the isomer shift comes out as +2.86 mm/s.", "By Löwdin's projections in the DFT code, Au1's d orbitals hold 9.78 electrons, and dxy + dx²−y² − (dxz + dyz)/2 − dz² is +0.02, with z along the axis of Vzz; Au2's d orbitals hold 9.78 electrons, and dxy + dx²−y² − (dxz + dyz)/2 − dz² is +0.01, with z along the axis of Vzz. These counts move charge from anions to cations, so they compare only between sites with like neighbours, and to about 0.03 electron. A positive imbalance makes Vzz more positive, but uneven p orbitals, which aren't counted, often outweigh it.", "The isomer shift is against a source in Pt, from the density at the nucleus by a straight line that is fitted to the measured shifts of 12 sites. It misses those by nearly a fifth of their range, so the shift isn't given as a value."]}, "run_times": {"this_property": ["r²SCAN single point with electric field gradients (9 atoms, 3,267 k-points): 82 s on 16 vCPUs (Intel Xeon).", "r²SCAN single point with electric field gradients on a coarser k-mesh as a check (9 atoms, 1,512 k-points): 2.6 min on 4 vCPUs (Intel Xeon).", "r²SCAN single point (9 atoms, 675 k-points): 19 s on 16 vCPUs (AMD EPYC).", "Together these used 37 vCPU-minutes."]}}